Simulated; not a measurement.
{"formula": "MgB4", "space_group": "Pnma", "property": "relaxed structure and ground state", "method": {"name": "PBE0", "program": "dft", "in_general": "The crystal is relaxed with density functional theory in a plane-wave PAW code, using PBE0, a hybrid functional with a quarter of exact exchange, with spin. DFT starts from a learned potential's guess (PET-MAD or PET-OMat) where that lies near the starting structure, and from the starting structure too where the guess goes far. A few collinear magnetic orders are tried wherever a moment survives, and the relaxation keeps the starting symmetry unless such an order lowers it. All this is at 0 K, for perfectly ordered crystals, without zero-point energy, spin–orbit coupling, a Hubbard U or long-range dispersion forces. Here r²SCAN relaxes each crystal first and searches its magnetic orders. PBE0 then relaxes it again on a coarser k-mesh, and its energy is corrected to the usual mesh by the change that r²SCAN shows between the two. In HSE06, where we tested it, that leaves an error of about 2 meV per atom in an insulator, and up to 20 in a metal. Where both functionals give a crystal no moments and a gap of over 0.15 eV, and r²SCAN shows that the coarser mesh displaces its structure, that is corrected in the same way.", "caveats": ["Here k is in the reciprocal axes of the conventional cell. PBE0 is meant for wide gaps. In our tests, those that it put under 5 eV were 0.5 eV too wide on average, though ZnO's and AgCl's were a little too narrow."]}, "structure": {"cell": {"a": 5.444, "b": 4.371, "c": 7.419}, "sites": [["Mg", "4c", 0.0483, 0.25, 0.1379], ["B", "4c", 0.0544, 0.25, 0.6467], ["B", "4c", 0.223, 0.25, 0.8461], ["B", "8d", 0.1324, 0.0579, 0.4369]], "relaxed_in": "PBE0", "starting_structure": "a measured one from the Crystallography Open Database", "before_relaxation": {"space_group": "Pnma", "cell": {"a": 5.464, "b": 4.428, "c": 7.472}, "sites": [["Mg", "4c", 0.051, 0.25, 0.136], ["B", "4c", 0.059, 0.25, 0.646], ["B", "4c", 0.225, 0.25, 0.843], ["B", "8d", 0.13, 0.058, 0.434]]}}, "values": {"volume_Å3_per_atom": 8.83, "density_g_per_cm3": 2.54, "formation_energy_eV_per_atom": -0.153, "band_gap_eV": 1.28, "least_direct_gap_eV": 1.75, "magnetic_order": "none"}, "measured": ["Measured at an unlisted temperature: a = 5.464 Å, b = 4.428 Å and c = 7.472 Å (Comptes Rendus Hebdomadaires des Seances de l'Academie des Sciences, Serie C, Sciences Chimiques 275, 41, 1972; COD 1511477). The relaxed volume is 2.4% smaller. In the measured cell, the relaxed fractional coordinates put every atom within 0.03 Å of its measured place."], "notes_on_the_results": {"notes": ["Relaxed MgB₄: space group Pnma, 20 atoms in the primitive cell, 8.83 Å³ per atom, 2.54 g/cm³", "Neighbours: Mg has 13 B at 2.36 to 2.95 Å and 2 Mg at 3.04 Å [2 more B at 3.08 Å]. B1 has 6 B (1 at 1.74, 3 at 1.80 and 2 at 1.82 Å) and 2 Mg at 2.76 Å. B2 has 4 B (2 at 1.70, 1 at 1.74 and 1 at 1.80 Å) and 3 Mg (1 at 2.36 and 2 at 2.64 Å). B3 has 5 B at 1.68 to 1.82 Å and 3 Mg (1 at 2.42, 1 at 2.48 and 1 at 2.66 Å).", "Formation energy: −0.153 eV per atom, from hcp Mg (space group P6_3/mmc) and α-rhombohedral B (space group R-3m).", "Magnetism: no moments.", "r²SCAN had relaxed the crystal to 8.88 Å³ per atom.", "Band gap (PBE0): 1.28 eV, indirect, from Γ to a point near k = (0.34, 0, 0.47). The least direct gap is 1.75 eV, at a point near k = (0, 0, 0.16). On this structure r²SCAN's gap is 0.47 eV, and its least direct gap is 0.93 eV. Here k is in the reciprocal axes of the conventional cell. PBE0 is meant for wide gaps. In our tests, those that it put under 5 eV were 0.5 eV too wide on average, though ZnO's and AgCl's were a little too narrow."]}, "run_times": {"this_calculation": ["r²SCAN single point, 4 runs (20 atoms): from 4 s (54 k-points) to 14 s (224 k-points) on 4 vCPUs (AMD EPYC), summing to 41 s.", "r²SCAN relaxation (20 atoms, 96 k-points, 8 steps): 5 s on 16 vCPUs (AMD EPYC).", "PBE0 relaxation (20 atoms, 54 k-points, 7 steps): 38 s on 16 vCPUs (AMD EPYC).", "r²SCAN single point with band energies (20 atoms, 120 k-points, bands at 151 k-points): 6 s on 16 vCPUs (AMD EPYC).", "r²SCAN single point with band energies (20 atoms, 120 k-points, bands at 21 k-points): 8 s on 4 vCPUs (AMD EPYC).", "PBE0 single point (20 atoms, 108 k-points): 23 s on 16 vCPUs (AMD EPYC).", "PBE0 single point with band energies (20 atoms, 108 k-points, bands at 3 k-points): 37 s on 16 vCPUs (AMD EPYC).", "Together these used 32 vCPU-minutes."]}}